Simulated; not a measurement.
{"formula": "C13H9CoNO5", "space_group": "C2/c", "property": "lattice thermal conductivity", "of": {"temperature_K": 600}, "method": {"name": "the phonons' Boltzmann equation with three-phonon, four-phonon and isotope scattering but none by spins, and wave-like tunnelling between branches, on forces from r²SCAN+rVV10", "program": "The DFT code, phono3py 4.13 and FourPhonon 1.3, with our own scripts for the force constants", "known_error": "In our tests near 300 K, some in PBEsol, crystals that were too anharmonic for this method or had imaginary modes came out at 0.3 to 4 times the measured value."}, "notes": ["The forces are those of the ferromagnetic state that was calculated, at 0 K. Heat that the spins carry is left out, and so is their scattering of phonons. That scattering would lower the lattice's part, above all where the spins are disordered. In our test at 300 K, MnF₂, MnO and MnTe, and NiO and Fe₂O₃ with a U, came out at 0.7 to 1.4 times their measured conductivities, but Cr₂O₃ at 3.4 times.", "An element's sites are numbered in the order in which the structure lists them.", "Wavevectors q are in the reciprocal axes of the conventional cell.", "The remaining notes are on the crystal's structure and ground state.", "Without a U, the gap in r²SCAN+rVV10 of a compound with moments on an open d shell can be several times too narrow.", "r²SCAN+rVV10 can choose the wrong magnetic order, or give one to a crystal that really has none."], "caution": "Some of these results are doubtful; see the notes after them.", "structure": {"cell": {"a": 19.941, "b": 9.177, "c": 6.992, "beta": 106.45}, "sites": [["N", "4e", 0, 0.2593, 0.25], ["H", "4e", 0, 0.6755, 0.25], ["H", "8f", 0.1125, 0.464, 0.8439], ["H", "8f", 0.1068, 0.2604, 0.3365], ["H", "8f", 0.1851, 0.1355, 0.2142], ["H", "8f", 0.1929, 0.2741, 0.638], ["Co", "4a", 0, 0, 0], ["C", "4e", 0, 0.5576, 0.25], ["C", "8f", 0.0617, 0.3304, 0.3003], ["C", "8f", 0.0625, 0.4805, 0.302], ["C", "8f", 0.1073, 0.1513, 0.8332], ["C", "8f", 0.1814, 0.2014, 0.918], ["C", "8f", 0.2137, 0.1875, 0.1224], ["C", "8f", 0.2183, 0.2637, 0.7963], ["O", "4e", 0, 0.1143, 0.25], ["O", "8f", 0.071, 0.143, 0.954], ["O", "8f", 0.0865, 0.1249, 0.6488]], "relaxed_in": "r²SCAN+rVV10", "starting_structure": "a measured one from the Crystallography Open Database"}, "values": {"conductivity_W_per_m_K": null}, "ground_state": {"method": "r²SCAN+rVV10", "program": "dft", "energy_above_hull_meV_per_atom": 252, "magnetic_order": "ferromagnetic", "kind_of_order_is_decided_in_this_method": false}, "notes_on_the_results": {"notes": ["The conductivity isn't settled, since the calculation gives its phonons a mean width of 27.6% of their frequencies, counting none as over 100%, which is too wide for the method, whose limit is 8%. That width may be the method's error, since the crystal has stiff bonds, with phonons up to 3267 cm⁻¹, and where such bonds swing, as in a molecular ion, this method can overstate four-phonon scattering. Without four-phonon scattering, whose calculated rates are unsure once they are so high, the mean width would be 4.4%. The fitted force constants give no imaginary phonon.", "The solution itself came to 2.02 W/(m K), as a mean over directions. That and the figures below may be far off, and count as no values. In our tests, crystals that were too anharmonic mostly came out at 0.4 to 0.9 times their measured conductivities, but CuI at 4 times. The force constants were fitted to the forces in 70 randomly displaced supercells, with Born charges found by perturbation theory with PBEsol+U, on the crystal as relaxed in that, with a U of 3.32 eV on Co.", "By direction, the solution came to 2.81 W/(m K) along a, 1.65 along b and 1.46 along c, and its principal values are 1.46, 1.65 and 2.97. The lowest lies 2° from c.", "The heat capacity is 2.56 MJ/(m³ K). In displacements as large as classical thermal motion's, the cubic forces are 17% of the harmonic ones. The strongest bonds set that figure, which says little of a loosely held atom. Over all the modes, most of which carry little heat, the phonons' widths are on average 27.6% of their frequencies, and would be 4.4% without four-phonon scattering. Four-phonon collisions make 45% of the scattering of those that carry the heat.", "Half of the heat is carried by phonons below 89 cm⁻¹, and nine tenths below 377, in a spectrum that reaches 3267 and whose widest gap runs from 1640 to 3166. Half is carried by free paths of over 0.54 nm, in modes that hold 1.9% of the heat capacity. Half is carried by phonons that are faster than 1.9 km/s, and half by those that live longer than 0.28 ps. These medians follow whichever modes still carry the heat, so more scattering can raise them. Those figures are of the mean over directions. In the worst one, half of the heat is carried by modes that hold 0.72% of the heat capacity, and the carriers' velocities have a median component that way of 1.6 km/s, and their lifetimes a median of 0.37 ps. In the best, those are 1.1%, 1.8 km/s and 0.26 ps.", "By frequency, in steps of 100 cm⁻¹ from zero, the shares of the heat are 52, 15, 19, 6, 1 and 4%, with 3% above 600. By branch, counted from the lowest at each wavevector, the first 6 carry 15, 12, 9, 6, 2 and 1%, and the other 168 together 54%.", "These are the 8 modes with the largest shares of the heat on this mesh of 90 wavevectors, each with its number of equivalent wavevectors, its frequency, speed and lifetime, and their joint share: branch 2 at q = (1/3, 0, 0), ×2, 14 cm⁻¹, 2.5 km/s, 5.9 ps, 4.5%; branch 1 at q = (1/3, 0, −1/5), ×2, 14 cm⁻¹, 3.8 km/s, 1.0 ps, 3.7%; branch 4 at q = (1/3, 0, 0), ×2, 44 cm⁻¹, 6.0 km/s, 0.71 ps, 3.2%; branch 3 at q = (1/3, 0, −1/5), ×2, 42 cm⁻¹, 3.7 km/s, 0.76 ps, 2.5%; branch 3 at q = (1/3, 1/3, 0), ×4, 32 cm⁻¹, 2.0 km/s, 1.00 ps, 2.3%; branch 1 at q = (0, 1/3, 1/5), ×4, 31 cm⁻¹, 1.7 km/s, 1.5 ps, 2.0%; branch 2 at q = (1/3, 1/3, −1/5), ×4, 41 cm⁻¹, 2.9 km/s, 0.50 ps, 1.9%; branch 4 at q = (2/3, 1/3, −1/5), ×4, 52 cm⁻¹, 2.3 km/s, 0.88 ps, 1.4%. The modes nearest Γ also stand for the longer waves that the mesh misses, so their shares, and those of the lowest frequencies, depend on the mesh. The four-phonon rates are sampled at random, so the lifetime and share of a mode that is scattered mostly that way can be far off.", "It would be 11% higher without four-phonon scattering, the same with one isotope of each element, and the same by relaxation times, which treat every collision as resisting the flow. Tunnelling between modes gives 94% of it, or 1.9 W/(m K), which is left out of the shares of the heat above. In grains of 100 nm, whose walls scatter every phonon, it is 2.02 W/(m K), or 100% as much. That includes 1.9 W/(m K) of tunnelling, which was calculated again with the walls' scattering added to the modes' widths. Of the heat in those grains, tunnelling aside, half is carried below 94 cm⁻¹ and nine tenths below 377, and the lowest three branches carry 36%. With tunnelling, the conductivity within such a grain is 2.81 W/(m K) along a, 1.65 along b and 1.46 along c. Tunnelling isn't calculated again for the mean values without four-phonon scattering and with one isotope of each element, but is held at 1.9 W/(m K).", "By the fitted force constants, the lowest optical mode at Γ is 35 cm⁻¹, moving the atoms mostly along c, with 78% of its kinetic energy on C (33% on C3 and 30% on C1) and 10% on H; and the lowest mode of the waves that double the cell, at q = (1/2, 1/2, 0), is 21 cm⁻¹, moving the atoms mostly along c, with 41% of its kinetic energy on C, 31% on O (13% on O3 and 13% on O2) and 22% on Co. Under 40 cm⁻¹ the fit can be off by tens of cm⁻¹, and can hide a weak instability. A mode can be low because its atoms are heavy, so these shares needn't show which atom is held most loosely.", "At 600 K its phonons are strongly damped. Heat then also shifts their frequencies, which is left out, and can change the value by a third or more. The widths and the four-phonon share may be too high, and the conductivity too low, since the crystal has stiff bonds, with phonons up to 3267 cm⁻¹, and where such bonds swing, as in a molecular ion, this method can overstate four-phonon scattering. Hydrogen's zero-point motion is large, and its effect on the force constants is left out. In our test, r²SCAN gave LiH 1.5 times its measured conductivity, and NaH 3 times a pressed pellet's.", "In its harmonic spectrum, by frozen waves, a mode at Γ or on the zone's boundary is too soft, beside the calculation's noise, to be sure of its frequency or that it's real.", "The remaining notes are on the crystal's structure and ground state.", "The crystal's relaxation moved far from the starting structure.", "The magnetic order is undecided, since the lowest states are too close to rank with confidence."]}, "run_times": {"this_property": ["Drawing of randomly displaced supercells: 8 s on 4 vCPUs (AMD EPYC).", "r²SCAN+rVV10 single point, 74 runs (spin-polarised): from 37 s (174 atoms, 4 k-points) to 13 min (290 atoms, 12 k-points) on 16 vCPUs, summing to 3.1 h.", "PBEsol+U single point, 3 runs (58 atoms, spin-polarised): from 7 s (16 k-points) to 27 s (60 k-points) on 16 vCPUs (AMD EPYC), summing to 42 s.", "PBEsol+U search for the lowest filling of the orbitals (58 atoms, 9 k-points, spin-polarised, light settings): 2.8 min on 4 vCPUs (AMD EPYC).", "PBEsol+U relaxation, 2 runs (58 atoms, 16 k-points, spin-polarised): 12 s (2 steps) and 32 s (14 steps) on 16 vCPUs (AMD EPYC).", "PBEsol+U single point with band energies, 2 runs (58 atoms, 60 k-points, spin-polarised): 36 s (bands at 48 k-points) and 38 s (bands at 16 k-points) on 16 vCPUs.", "PBEsol+U DFPT permittivity and Born charges with their ground state (58 atoms, 24 k-points, further k-points of its own for the field's response, spin-polarised): 3.7 min on 16 vCPUs (AMD EPYC).", "phono3py and FourPhonon, phonon Boltzmann transport with three-phonon scattering and randomly sampled four-phonon processes, after a fit of force constants to given forces (58 atoms, 90 three-phonon q-points): 29 min on 32 vCPUs (Intel Xeon).", "Together these used 67 vCPU-hours."]}}